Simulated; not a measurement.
{"formula": "La2MnGe4", "space_group": "Amm2", "property": "Bader charges", "method": {"name": "r²SCAN, with Bader's analysis of the density", "program": "our DFT code", "known_error": "In our tests on over 100 crystals, our DFT code's and VASP's mean charges of an element differed by 0.01 e in the median, and by about 0.3 e at most, in perchlorates, where our DFT code's match a calculation with all the electrons."}, "notes": ["Sites are numbered by element in the order of the structure's list, and are given only where an element's atoms differ by 0.05 e or more.", "A Bader charge is not an oxidation state: in a salt it's usually smaller, and in an alloy it also counts how the atoms share the space.", "Our own script averages the atoms' charges, and gives any maximum of the density on a bond between two like atoms of a non-metal or metalloid to those atoms.", "Electrons between the atoms, as in an electride, count as an atom's unless the density has a maximum there.", "The remaining notes are on the crystal's structure and ground state.", "r²SCAN can give a metal moments that are too large, or that the real one lacks, and can choose the wrong order."], "caution": "The crystal's structure or ground state is in some doubt; see the notes after the results.", "structure": {"cell": {"a": 4.2, "b": 4.406, "c": 17.355}, "sites": [["La", "2a", 0, 0, 0], ["La", "2b", 0.5, 0, 0.2123], ["Mn", "2a", 0, 0, 0.7942], ["Ge", "2a", 0, 0, 0.3638], ["Ge", "2a", 0, 0, 0.6492], ["Ge", "2b", 0.5, 0, 0.5632], ["Ge", "2b", 0.5, 0, 0.8668]], "relaxed_in": "r²SCAN", "starting_structure": "a calculated one, made by putting other elements into a structure from the Materials Project or the Crystallography Open Database and relaxing it with the learned potential PET-OMat"}, "values": {"mean_charges_e": {"La": 1.5, "Mn": 0.33, "Ge": -0.83}, "charges_of_unlike_sites_e": {"Ge1": -0.73, "Ge2": -1.03, "Ge3": -0.82, "Ge4": -0.75}, "mean_basin_volumes_Å3": {"La": 22.8, "Mn": 14.1, "Ge": 25.2}}, "ground_state": {"method": "r²SCAN", "program": "our DFT code", "energy_above_hull_meV_per_atom": 48, "magnetic_order": "antiferromagnetic"}, "notes_on_the_results": {"notes": ["The remaining notes are on the crystal's structure and ground state.", "In its magnetic order, a distortion shifts atoms by up to 0.04 Å, which is averaged out in the structure that is given."]}, "run_times": {"this_property": ["Our DFT code, r²SCAN single point with Bader charges (14 atoms, 294 k-points, spin-polarised): 60 s on 16 vCPUs (AMD EPYC)."]}}